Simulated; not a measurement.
{"formula": "C14H12F2MnO6", "space_group": "P2_1/c", "property": "magnetic ordering temperature, exchange couplings and magnons", "method": {"name": "r²SCAN+rVV10 fit to collinear orders' energies, with a classical Monte Carlo", "program": "The DFT code and UppASD 6.0.2", "known_error": "On insulators in our tests, it came within a quarter of the measured ordering temperature for 8 of 17, and was mostly too high."}, "notes": ["These values belong to the calculated collinear order, which may well not be the real one, and another order would have others.", "The couplings are from the energies of collinear orders, with the relaxed crystal held. 13 runs were made, in cells of up to 140 atoms. The k-meshes have 8 to 18 points.", "The Curie–Weiss temperature is much rougher than an ordering temperature, and can have the wrong sign where couplings compete.", "A coupling's neighbours are the number of such pairs that an atom of its first site has, on average.", "With the same couplings, quantum spins S would have mean-field and Curie–Weiss temperatures (S + 1)/S times as large as these classical ones.", "For Cr, Mn, Fe and Ni, r²SCAN's couplings are about 1.2 to 2.2 times too strong (judging by Alaei et al., arXiv:2504.15764). Classical spins order too low, which partly hides that in the temperature.", "The remaining notes are on the crystal's structure and ground state.", "Without a U, the gap in r²SCAN+rVV10 of a compound with moments on an open d shell can be several times too narrow.", "r²SCAN+rVV10 can choose the wrong magnetic order, or give one to a crystal that really has none."], "caution": "Some of these results are doubtful; see the notes after them.", "values": {"neel_temperature_K": 7.8, "mean_field_temperature_K": 20, "curie_weiss_temperature_K": -23, "model_keeps_the_order": true, "magnon_bandwidth_meV": 2.2, "fastest_magnon_speed_km_per_s": 1.2, "mean_spins_with_what_they_induce_μB": {"Mn": 5.0}, "chief_couplings": [{"pair": "Mn–Mn", "distance_Å": 4.88, "neighbours": 4, "spins": "opposed", "J_meV": -1.4}, {"pair": "Mn–Mn", "distance_Å": 6.53, "neighbours": 2, "spins": "parallel", "J_meV": -0.19}, {"pair": "Mn–Mn", "distance_Å": 7.25, "neighbours": 2, "spins": "parallel", "J_meV": -0.01}]}, "structure": {"cell": {"a": 14.227, "b": 6.531, "c": 7.251, "beta": 96.27}, "sites": [["Mn", "2a", 0, 0, 0], ["H", "4e", 0.0731, 0.1184, 0.4032], ["H", "4e", 0.0784, 0.1086, 0.6173], ["H", "4e", 0.2286, 0.0778, 0.9271], ["H", "4e", 0.2489, 0.0734, 0.391], ["H", "4e", 0.394, 0.0915, 0.09], ["H", "4e", 0.4122, 0.0597, 0.5631], ["C", "4e", 0.1329, 0.7454, 0.7984], ["C", "4e", 0.2296, 0.7484, 0.3983], ["C", "4e", 0.27, 0.5603, 0.4539], ["C", "4e", 0.2807, 0.5712, 0.9363], ["C", "4e", 0.3608, 0.5513, 0.5445], ["C", "4e", 0.371, 0.5771, 0.0303], ["C", "4e", 0.4087, 0.7336, 0.5813], ["O", "4e", 0.0742, 0.2046, 0.5132], ["O", "4e", 0.0842, 0.5906, 0.2884], ["O", "4e", 0.1022, 0.5775, 0.729], ["F", "4e", 0.4968, 0.7262, 0.6726]], "relaxed_in": "r²SCAN+rVV10", "starting_structure": "a measured one from the Crystallography Open Database"}, "ground_state": {"method": "r²SCAN+rVV10", "program": "dft", "energy_above_hull_meV_per_atom": 206, "magnetic_order": "antiferromagnetic"}, "notes_on_the_results": {"notes": ["They are fitted to E = −Σ J e·e over pairs of unit vectors, so a positive J favours parallel spins. There are 4 couplings, out to 14.2 Å, which take in those of longer bonds. Of the couplings, 1 is too small to tell from none, and taken as none. The fit misses the energies by 0.01 meV per spin, where those energies span 5.6 meV per spin.", "All of one atom's couplings add up to: Mn +5.20 meV. In such a sum each counts as positive where it favours this order. In the model, parallel spins lie 5.6 meV per spin above this order, with the structure held.", "In the model this order is stable against every small turn, so no spiral, canting or other order lies lower.", "In one direction its order has next to no stiffness, since its layers or chains are hardly coupled or since couplings cancel, and a lone layer or chain of such spins never quite orders. So the Monte Carlo's figure is only an estimate: the temperature at which the order spreads across the finite sample that was simulated, or across one of its layers. Whether and where the real crystal orders would depend on its anisotropy and on quantum fluctuations, which are left out.", "The magnons are from linear spin-wave theory without anisotropy. The long waves' speed in the slowest direction couldn't be settled."]}, "run_times": {"this_property": ["r²SCAN+rVV10 single point, 13 runs (spin-polarised): from 14 s (70 atoms, 18 k-points) to 37 s (140 atoms, 8 k-points) on 16 vCPUs (AMD EPYC), summing to 6.0 min.", "UppASD, classical Heisenberg Monte Carlo temperature scan with the model's ground state and spin waves (2 spins and 8 couplings per cell, supercells of some thousands of spins): 25 s on 16 vCPUs (Intel Xeon).", "Together these used 1.7 vCPU-hours."]}}